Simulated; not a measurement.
{"formula": "CsTl2IF2", "space_group": "P2_1/m", "property": "Bader charges", "method": {"name": "r²SCAN+rVV10, with Bader's analysis of the density", "program": "our DFT code", "known_error": "In our tests on over 100 crystals, our DFT code's and VASP's mean charges of an element differed by 0.01 e in the median, and by about 0.3 e at most, in perchlorates, where our DFT code's match a calculation with all the electrons."}, "notes": ["A Bader charge is not an oxidation state: in a salt it's usually smaller, and in an alloy it also counts how the atoms share the space.", "Our own script averages the atoms' charges, and gives any maximum of the density on a bond between two like atoms of a non-metal or metalloid to those atoms.", "The values leave out spin–orbit coupling.", "The remaining notes are on the crystal's structure and ground state.", "Without spin–orbit coupling, the gap in r²SCAN+rVV10 of a halide of Tl or Pb is typically about 10% too narrow.", "With spin–orbit coupling a gap in r²SCAN+rVV10 is usually too narrow, so it needn't be nearer the real one than the gap without."], "values": {"mean_charges_e": {"Cs": 0.86, "Tl": 0.72, "I": -0.67, "F": -0.81}, "mean_basin_volumes_Å3": {"Cs": 34.9, "Tl": 31.5, "I": 51.6, "F": 15.8}}, "structure": {"cell": {"a": 7.294, "b": 6.602, "c": 7.65, "beta": 100.42}, "sites": [["Cs", "2e", 0.158, 0.25, 0.4616], ["Tl", "2e", 0.0948, 0.25, 0.9686], ["Tl", "2e", 0.6003, 0.25, 0.1743], ["I", "2e", 0.6633, 0.25, 0.7292], ["F", "4f", 0.1447, 0.5153, 0.7611]], "relaxed_in": "r²SCAN+rVV10", "starting_structure": "a calculated one from the Alexandria database"}, "ground_state": {"method": "r²SCAN+rVV10", "program": "our DFT code", "energy_above_hull_meV_per_atom": 16, "magnetic_order": "none"}, "run_times": {"this_property": ["Our DFT code, r²SCAN+rVV10 single point with Bader charges (12 atoms, 120 k-points): 19 s on 16 vCPUs (Intel Xeon)."]}}